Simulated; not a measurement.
{"formula": "RbPbYO3", "space_group": "P2_1/m", "property": "orbital make-up of the electronic states", "method": {"name": "r²SCAN+rVV10, with Löwdin's projections of the states", "program": "our DFT code", "known_error": "In our tests on 61 crystals, our DFT code and VASP agreed within 0.05 eV on a centre and 1 point on a share nine times in ten, but another choice of orbitals often changes a share by 10 to 60% of itself, and typically moves a centre by 0.1 eV, or by 0.3 for an early metal's d and 0.7 for a metal's p."}, "notes": ["Our DFT code projects the states on free atoms' orbitals, made orthogonal by Löwdin's method, and our own script averages over energy, so counts and shares are approximate.", "A shell's centre is the mean energy of the middle 80% of its filled states, over all its element's atoms, and its marks are the means around their 10% and 90% points. Its count includes its share of the bonds, so a formally empty shell has one too.", "What a shell has below the lowest energy that is counted, as in the 2s bands of N, O and F, is left out, so its count can be short.", "Energies are from the valence-band top, and states are counted down to −12 eV, or −17 for Rb 4p and Pb 6s. A shell may have gaps between its marks, so its centre is a mean and needn't be a level. Weight in a distant band can pull a mark far out, and the centre too.", "The shares of the highest filled and the lowest empty state are means over any states that are degenerate with them. Those within 0.3 eV can differ, since a flatter band nearby can outweigh that state.", "The rest of the states lies in shells that aren't named, such as most elements' outer s, or in no orbital, as between the atoms. Most metals' empty p shells aren't projected on, so their neighbours' counts and shares take in part of that weight.", "The d shell of Y is wide enough to take in part of the neighbours' states, so its weight in the filled states can be too high.", "These states are calculated without spin–orbit coupling, which would split Pb 6p and Rb 4p.", "The remaining notes are on the crystal's structure and ground state.", "The gap in r²SCAN+rVV10 is typically 20 to 30% too narrow, by our tests.", "With spin–orbit coupling a gap in r²SCAN+rVV10 is usually too narrow, so it needn't be nearer the real one than the gap without."], "values": {"filled_shells": {"Rb 4p": {"electrons_per_atom": 5.9, "centre_eV": -10.07, "lower_mark_eV": -10.6, "upper_mark_eV": -9.8}, "Pb 6s": {"electrons_per_atom": 1.7, "centre_eV": -5.76, "lower_mark_eV": -7.0, "upper_mark_eV": -0.4}, "Pb 6p": {"electrons_per_atom": 1.2, "centre_eV": -2.33, "lower_mark_eV": -4.3, "upper_mark_eV": -0.6}, "Y 4d": {"electrons_per_atom": 1.2, "centre_eV": -2.1, "lower_mark_eV": -4.1, "upper_mark_eV": -1.0}, "O 2p": {"electrons_per_atom": 5.0, "centre_eV": -1.62, "lower_mark_eV": -3.2, "upper_mark_eV": -0.5}}, "shares_within_0.3_eV_of_the_valence_band_top_percent": {"O 2p": 76, "Pb 6s": 12, "Pb 6p": 6, "Y 4d": 2, "the rest": 4}, "shares_within_0.3_eV_of_the_conduction_band_bottom_percent": {"Pb 6p": 57, "O 2p": 21, "Y 4d": 4, "the rest": 17}, "shares_of_the_highest_filled_state_percent": {"O 2p": 85, "Pb 6s": 8, "Pb 6p": 3, "the rest": 5}, "shares_of_the_lowest_empty_state_percent": {"Pb 6p": 57, "O 2p": 24, "Y 4d": 5, "the rest": 14}}, "structure": {"cell": {"a": 7.021, "b": 3.496, "c": 8.876, "beta": 92.68}, "sites": [["Rb", "2e", 0.0953, 0.25, 0.177], ["Pb", "2e", 0.7398, 0.25, 0.469], ["Y", "2e", 0.419, 0.25, 0.8444], ["O", "2e", 0.1608, 0.25, 0.6776], ["O", "2e", 0.4885, 0.25, 0.3061], ["O", "2e", 0.6769, 0.25, 0.0101]], "relaxed_in": "r²SCAN+rVV10", "starting_structure": "a calculated one from the Alexandria database"}, "ground_state": {"method": "r²SCAN+rVV10", "program": "our DFT code", "energy_above_hull_meV_per_atom": 40, "magnetic_order": "none"}, "notes_on_the_results": {"notes": ["The highest energy at which Rb 4p holds most of the states is −9.54 eV, and the next band begins 2.40 eV above that."]}, "run_times": {"this_property": ["Our DFT code, r²SCAN+rVV10 single point with density of states (12 atoms, 84 k-points, 896-point k-mesh for the density of states): 48 s on 16 vCPUs (Intel Xeon)."]}}